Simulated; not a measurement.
{"formula": "Cs2Pd2NpSe4", "space_group": "C2/m", "property": "band gap", "method": {"name": "HSE06, without phonons or spin–orbit coupling", "program": "dft", "known_error": "In our tests HSE06 left no gap in two magnets that are measured to have one of about 1 eV or more."}, "notes": ["The calculation keeps the crystal's symmetry, so it could miss a gap that needs orbitals or charges to order, or atoms to pair.", "The remaining notes are on the crystal's structure and ground state.", "A partly filled 5f shell has several states in r²SCAN, and a calculation can end in one that is up to 0.1 eV per atom above the lowest, with another gap and another ranking of the magnetic orders. In our tests, r²SCAN's volumes for metals with moments on uranium, plutonium or americium ran from 6% too small to 15% too large.", "The ground state's moments on neptunium are the spins alone, without the orbital moments that spin–orbit coupling brings. The real moments on neptunium, and their order, may be quite different, and in many such metals they vanish.", "DFT can miss strong correlation in the 5f bands of neptunium, so the real states at the Fermi level may be quite different.", "r²SCAN+rVV10 can give a metal moments that are too large, or that the real one lacks, and can choose the wrong order."], "caution": "Some of these results are doubtful; see the notes after them.", "structure": {"cell": {"a": 15.333, "b": 4.228, "c": 8.279, "beta": 107.7}, "sites": [["Cs", "4i", 0.1361, 0, 0.5673], ["Pd", "4i", 0.3108, 0, -0.0028], ["Np", "2a", 0, 0, 0], ["Se", "4i", 0.192, 0, 0.1602], ["Se", "4i", 0.4843, 0, 0.2228]], "relaxed_in": "r²SCAN+rVV10", "starting_structure": "a calculated one from the Alexandria database"}, "values": {"band_gap_eV": 0.0}, "ground_state": {"method": "r²SCAN+rVV10", "program": "dft", "energy_above_hull_meV_per_atom": 74, "band_gap_eV": 0.0, "band_gap_with_spin_orbit_eV": 0.0, "magnetic_order": "ferromagnetic", "kind_of_order_is_decided_in_this_method": false}, "notes_on_the_results": {"notes": ["Neither spin has a gap at the Fermi level in HSE06.", "HSE06's state is the lower of two that were found with the d or f orbitals filled differently, by 13 meV per atom.", "The remaining notes are on the crystal's structure and ground state.", "The magnetic order is undecided, since the states that were compared may fill their orbitals differently."]}, "run_times": {"this_property": ["HSE06 single point with band energies, with its SCF unconverged (9 atoms, 80 k-points, bands at 6 k-points, spin-polarised): 2.5 min on 16 vCPUs (Intel Xeon).", "HSE06 single point with band energies, with its SCF unconverged, 2 runs (9 atoms, 80 k-points, bands at 6 k-points, spin-polarised): 68 s to 2.0 min each on 32 vCPUs (AMD EPYC).", "HSE06 single point with band energies (9 atoms, 80 k-points, bands at 6 k-points, spin-polarised): 34 min on 16 vCPUs (Intel Xeon).", "HSE06 single point with band energies, 2 runs (9 atoms, 80 k-points, bands at 6 k-points, spin-polarised): 6.1 to 12 min each on 32 vCPUs (Intel Xeon).", "PBEsol+U single point, with its SCF unconverged (9 atoms, 12 k-points, spin-polarised): 20 s on 4 vCPUs (AMD EPYC).", "PBEsol+U single point, 3 runs (9 atoms, 12 k-points, spin-polarised): 6 s to 2.5 min each on 4 vCPUs, summing to 4.6 min.", "PBEsol+U search for the lowest filling of the orbitals (9 atoms, 12 k-points, spin-polarised, light settings): 44 s on 4 vCPUs (AMD EPYC).", "Together these used 21 vCPU-hours."]}}